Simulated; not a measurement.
{"formula": "Ti2FePt", "space_group": "P4/mmm", "property": "optical response and colour of a metal", "method": {"name": "r²SCAN", "program": "dft", "known_error": "In our tests on 21 metals, its reflectance near 633 nm missed the measured one by 4 percentage points in the median, but by 19 to 28 in copper, TiN and AuAl₂, and in an earlier test by 38 in VN."}, "notes": ["The spectrum is that of independent particles, without local fields or spin–orbit coupling. The free electrons' damping isn't calculated, but taken as 0.1 eV. The transitions between bands are smeared by 0.1 eV, and their lifetimes, which would smooth peaks and dips, are left out.", "A reflectance is a flat surface's at normal incidence, and the colour is that of its mirror reflection in daylight. They and ε are means over polarisations. The film is free-standing and has that mean ε, and the sunlight is AM1.5G. The sphere is far smaller than the wavelength, and a value for a range is a mean over photon energy. The dip is the lowest clear local minimum from 390 to 750 nm, and its place is only rough.", "These are the figures of the magnetic order that is given, and can change much with that order. The plasma energy and colour can be far off if the moments are false.", "The lowest plasmon is taken as the first energy at which ε₁ rises through zero with an ε₂ under 2, or under 5 if that zero is sharp. The strongest peak of energy loss can lie far higher. Over 8 eV ε₁ often grazes zero, so the plasmon can be many eV wide, and another zero could have counted. Its energy hasn't been tested against measurement.", "The remaining notes are on the crystal's structure and ground state.", "r²SCAN puts the magnetic metals Cr, Fe and Co too low in energy beside many of their compounds, so one that has been made can seem unstable, most of all where that element is among its competing phases.", "r²SCAN can give a metal moments that are too large, or that the real one lacks, and can choose the wrong order."], "structure": {"cell": {"a": 3.034, "c": 6.354}, "sites": [["Ti", "2g", 0, 0, 0.2303], ["Fe", "1c", 0.5, 0.5, 0], ["Pt", "1d", 0.5, 0.5, 0.5]], "relaxed_in": "r²SCAN", "starting_structure": "a calculated one from the Alexandria database"}, "values": {"unscreened_plasma_energy_of_free_electrons_eV": 4.55, "least_unscreened_plasma_energy_over_polarisations_eV": 2.0, "polarisation_of_plasmon_and_onset": "across c", "lowest_plasmon_eV": 13.58, "interband_onset_eV": null, "reflectance_percent": {"450 nm": 46, "550 nm": 49, "633 nm": 54, "650 nm": 55}, "permittivity_at_633_nm": {"ε1": -1.0, "ε2": 19}, "dip_in_reflectance": {"wavelength_nm": 490, "reflectance_percent": 46}, "interband_ε2": {"0.5 eV": 68, "0.75 eV": 52, "1 eV": 46, "1.25 eV": 28, "1.5 eV": 21, "2 eV": 19, "3 eV": 17, "5 eV": 12}, "plasmonic_quality_−ε1/ε2_at_633_nm": 0.05, "colour_CIELAB": {"L*": 76, "a*": 4, "b*": 4, "C*": 5}, "sunlight_absorbed_by_an_opaque_piece_percent": 40, "daylight_through_a_10_nm_film_percent": 27, "width_of_hyperbolic_range_eV": 0.0, "absorption_of_a_small_sphere_in_water_um2_per_um3": {"400 to 700 nm": 14, "700 to 1350 nm": 5.5}, "mean_interband_ε2_from_800_to_2500_nm": 41}, "ground_state": {"method": "r²SCAN", "program": "dft", "energy_above_hull_meV_per_atom": 40, "magnetic_order": "antiferromagnetic"}, "notes_on_the_results": {"notes": ["The free electrons' plasma energy is 4.55 eV (5.4 across c and 2.0 along c). The plasmon is given for light polarised across c, where the crystal conducts best. That polarisation's ε₁ first rises through zero at 1.78 eV, but with an ε₂ of 18 that is too damped to count as a plasmon. The lowest zero that is sharp, or has little loss, is the plasmon at 13.58 eV.", "For light polarised across c, the ε₂ of the transitions between bands is already over 1 at 0.3 eV, the lowest energy that is looked at, so no onset is given. A clear window, in which it stays under 1 just above the plasmon, is looked for only where the plasmon lies under 5 eV.", "At 633 nm, by axis, ε is 0.75 + 19i across c and −4.6 + 20i along c. Depending on the polarisation, it reflects 52% across c and 58% along c, a contrast of 6 points.", "The absorption of a small sphere of it in water has no strong, clear peak between 0.5 and 5 eV, but rises to 45 μm² per μm³ by 5 eV. The sphere's plasmon needs ε₁ near −3.5 and a small ε₂.", "From 0.3 eV, the lowest energy that is looked at, to 0.96 eV, ε₁ is negative for one polarisation and positive for another, and that is the widest of several such stretches. But to count as hyperbolic it has to be larger in size than ε₂ in both, and no such range is 0.05 eV wide. Within that stretch it comes nearest at 0.44 eV, where ε is −142 + 115i across c and 46 + 71i along c."]}, "run_times": {"this_property": ["r²SCAN single point with independent-particle optics (8 atoms, 1,800 k-points, 900-point k-mesh for the optics, 138 bands, k·p interpolation between the k-points, spin-polarised): 62 s on 16 vCPUs (AMD EPYC)."]}}